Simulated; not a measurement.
{"formula": "CeNi2Al3", "space_group": "P6/mmm", "property": "relaxed structure and ground state", "method": {"name": "r²SCAN+D4", "program": "dft", "in_general": "The crystal is relaxed with density functional theory in a plane-wave PAW code, using r²SCAN+D4, with spin. That is r²SCAN, a meta-GGA functional, with the D4 correction for dispersion forces. DFT starts from a learned potential's guess (PET-MAD or PET-OMat) where that lies near the starting structure, and from the starting structure too where the guess goes far. A few collinear magnetic orders are tried wherever a moment survives, and the relaxation keeps the starting symmetry unless such an order lowers it. All this is at 0 K, for perfectly ordered crystals, without zero-point energy, spin–orbit coupling or a Hubbard U. D4 adds an attraction between pairs of atoms, whose strength goes by their elements, their numbers of neighbours and their estimated charges, and a term for triples. For many elements the pairs' strength can change abruptly with the number of neighbours, which put steps of up to 40 meV per atom in the energies of their measured crystals as we scaled the cells. Such steps turned up with Be, Na, Mg, K, Ca, Cr, Mn, Fe, Co, Ni, Rb, Sr, Tc, Ru, Pd, In, Sn, Cs, Ba, Eu, Re, Os, Tl and Pb, though seldom with some of them. Smaller ones, of up to about 7 meV per atom, also turned up with some of the other elements, most often Mo and W."}, "notes": ["r²SCAN leaves the 4f electron of trivalent Ce at the Fermi level, which can make an insulator a metal. A partly filled 4f shell has several states in r²SCAN, and a calculation can end in one that is up to 0.1 eV per atom above the lowest.", "The dispersion term of r²SCAN+D4 can change abruptly with an atom's number of neighbours. As we scaled measured crystals' cells, this put steps of up to 12 meV per atom in the energies of some with Ni. We didn't check this crystal or its elements' references for such a step. One could make its cell and energy wrong."], "values": {"volume_Å3_per_atom": 15.95, "density_g_per_cm3": 5.87, "formation_energy_eV_per_atom": -0.608, "band_gap_eV": 0.0, "magnetic_order": "antiferromagnetic", "net_spin_moment_μB_per_formula_unit": 0.0, "largest_atomic_spin_moment_μB": 0.55}, "structure": {"cell": {"a": 5.247, "c": 4.012}, "sites": [["Ce", "1a", 0, 0, 0], ["Ni", "2c", "1/3", "2/3", 0], ["Al", "3g", 0.5, 0, 0.5]], "relaxed_in": "r²SCAN+D4", "starting_structure": "a calculated one from the Materials Project", "before_relaxation": {"space_group": "P6/mmm", "cell": {"a": 5.25, "c": 4.016}, "sites": [["Ce", "1a", 0, 0, 0], ["Ni", "2c", "1/3", "2/3", 0], ["Al", "3g", 0.5, 0, 0.5]]}}, "notes_on_the_results": {"notes": ["Relaxed CeNi₂Al₃: space group P6/mmm, 6 atoms in the primitive cell, 15.95 Å³ per atom, 5.87 g/cm³", "Neighbours: Ce has 6 Ni at 3.03 Å and 12 Al at 3.30 Å. Ni has 6 Al at 2.51 Å, 3 Ce at 3.03 Å and 3 Ni at 3.03 Å. Al has 4 Ni at 2.51 Å, 4 Al at 2.62 Å and 4 Ce at 3.30 Å [icosahedron].", "Formation energy: −0.608 eV per atom, from fcc Ce (space group Fm-3m), ferromagnetic fcc Ni (space group Fm-3m) and fcc Al (space group Fm-3m).", "Magnetism: antiferromagnetic, with no net moment. Spins are parallel out to 4.01 Å, and opposed in 2/3 of the Ce–Ce pairs at 5.25 Å and in 2/3 at 6.61 Å. The spins form alternating (100) layers, 4.5 Å apart. The moments within atomic spheres, whose radii are about 0.4 of each atom's shortest bond and so grow with it, are Ce ±0.55 μB.", "This is the lowest state found from five collinear starts. On the structure relaxed from parallel spins, rougher runs with fewer k-points give the states these energies in meV per Ce, by the share of Ce–Ce pairs that are opposed: this order (none at 4.01 Å and 2/3 at 5.25 Å), −15.7; all at 4.01 Å and 2/3 at 5.25 Å, −4.0; parallel, 0; all at 4.01 Å and none at 5.25 Å, +1.3. With each relaxed and with the full k-points, this state lies 13.5 meV per Ce below parallel spins. The list leaves out the state without moments, which lies at +4.0.", "Band gap (r²SCAN+D4): none, so it is a metal. The density of states at the Fermi level, averaged over about 0.1 eV, is 0.66 per eV per atom."]}, "run_times": {"this_calculation": ["r²SCAN+D4 single point, 9 runs: from 6 s (6 atoms, 441 k-points, light settings) to 53 s (12 atoms, 216 k-points, spin-polarised, light settings) on 4 vCPUs (AMD EPYC), summing to 3.6 min.", "r²SCAN+D4 single point, 2 runs (12 atoms, spin-polarised): 2.6 min (600 k-points) and 3.4 min (240 k-points, light settings) on 16 vCPUs (Intel Xeon).", "r²SCAN+D4 relaxation (6 atoms, 441 k-points, spin-polarised, 5 steps): 45 s on 4 vCPUs (AMD EPYC).", "r²SCAN+D4 relaxation, 2 runs (spin-polarised, 4 steps): 22 s (6 atoms, 1,200 k-points) and 93 s (12 atoms, 600 k-points) on 16 vCPUs (AMD EPYC).", "r²SCAN+D4 single point with band energies (12 atoms, 600 k-points, bands at 225 k-points, spin-polarised): 49 s on 16 vCPUs (AMD EPYC).", "Together these used 2.6 vCPU-hours."]}}